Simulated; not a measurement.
{"formula": "MoCr4Ir", "space_group": "F-43m", "property": "a calculation that gave no result", "of": {"calculation": "magnetocrystalline anisotropy", "settings": {"functional": "r2SCAN", "self-consistent": false}}, "method": {"name": "magnetocrystalline anisotropy, for the crystal as relaxed in r²SCAN", "program": "dft"}, "notes": ["The remaining notes are on the crystal's structure and ground state.", "r²SCAN puts the magnetic metals Cr, Fe and Co too low in energy beside many of their compounds, so one that has been made can seem unstable, most of all where that element is among its competing phases."], "caution": "The crystal's structure or ground state is in some doubt; see the notes after the results.", "structure": {"cell": {"a": 6.696}, "sites": [["Mo", "4a", 0, 0, 0], ["Cr", "16e", 0.6265, 0.6265, 0.6265], ["Ir", "4c", 0.25, 0.25, 0.25]], "relaxed_in": "r²SCAN", "starting_structure": "a calculated one from the Alexandria database"}, "ground_state": {"method": "r²SCAN", "program": "dft", "energy_above_hull_meV_per_atom": 268, "magnetic_order": "antiferromagnetic", "kind_of_order_is_decided_in_this_method": false}, "notes_on_the_results": {"notes": ["The anisotropy is not settled, since the spins' response to spin–orbit coupling comes out unstable. An unstable response may be the method's fault, or the calculated collinear order may be no minimum.", "The remaining notes are on the crystal's structure and ground state.", "The magnetic order is undecided, since the lowest states are too close to rank with confidence. DFT often gives a metal weak moments that the real one lacks, so this one's may not be real.", "In its magnetic order, a distortion strains the crystal by up to 0.5%, which is averaged out in the structure that is given."]}, "run_times": {"this_calculation": ["r²SCAN single point with force-theorem magnetic anisotropy (6 atoms, 8×8×8 k-mesh, spin-polarised): 3.5 min on 4 vCPUs (Intel Xeon).", "pymatgen, Ewald sums of magnetic dipoles: 1 s on 4 vCPUs (AMD EPYC).", "r²SCAN single point with force-theorem magnetic anisotropy, stopped by an error, 3 runs (6 atoms, 8×8×8 k-mesh, 16×16×16 k-mesh for the non-self-consistent bands, spin-polarised): 2.6 to 4.3 min each on 16 vCPUs (Intel Xeon), summing to 9.6 min.", "Together these used 2.8 vCPU-hours."]}}